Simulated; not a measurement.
{"formula": "EuPdP", "space_group": "P6_3/mmc", "property": "pair of antisites", "of": {"defect": "Eu and Pd on each other's sites", "charge": 0}, "method": {"name": "r²SCAN supercell, relaxed in a fixed cell", "program": "dft", "known_error": "It wasn't checked against measurement; in our tests larger cells changed it by up to 0.52 eV, and may change it by more where the two atoms aren't neighbours or leave their sites."}, "notes": ["Two nearby atoms of unlike elements, from among Eu and Pd, were exchanged in a ferromagnetic supercell of 48 atoms that repeats every 11.0 Å, and all atoms were relaxed in the fixed cell.", "The remaining notes are on the crystal's structure and ground state.", "r²SCAN puts Eu's filled 4f levels too high, which narrows the gap of a compound of divalent Eu or closes it, and its volume can be 5% too small. It also binds trivalent Eu too weakly, by about 0.6 eV for each Eu atom beyond its usual error, in our test against measurement.", "r²SCAN can choose the wrong magnetic order in a metal."], "caution": "The crystal's structure or ground state is in some doubt; see the notes after the results.", "values": {"energy_to_exchange_two_nearby_atoms_eV": 4.5}, "structure": {"cell": {"a": 4.145, "c": 8.327}, "sites": [["Eu", "2a", 0, 0, 0], ["Pd", "2c", "1/3", "2/3", 0.25], ["P", "2d", "1/3", "2/3", 0.75]], "relaxed_in": "r²SCAN", "starting_structure": "a calculated one from the Materials Project"}, "ground_state": {"method": "r²SCAN", "program": "dft", "energy_above_hull_meV_per_atom": 0, "magnetic_order": "ferromagnetic", "kind_of_order_is_decided_in_this_method": false}, "notes_on_the_results": {"notes": ["The cheapest pair that stays exchanged is Eu–Pd (5.22 Å), whose exchange takes 4.50 eV.", "The mean distance to the atoms that were nearest to each site goes from 3.17 to 3.03 Å with Pd on Eu's site (6 Pd and 6 P, which end at 2.36 to 3.59 Å) and from 2.39 to 2.85 Å with Eu on Pd's site (3 P). Those atoms are each site's nearest before the swap, and needn't be so afterwards. The distances that shorten by 0.4 Å or more, to under 3.6 Å, are 1 P–Pd from 3.17 to 2.36 Å, 1 Eu–Pd from 4.14 to 3.59 Å, 1 P–Pd from 4.16 to 2.62 Å and 1 Eu–P from 4.16 to 3.27 Å. In all, 1 Eu and 1 P move by 0.8 to 1.2 Å.", "The exchanged atoms' moments: Eu +6.8 μB, against +6.7 on its own site. Each is counted in a sphere whose size follows the atom's shortest bond, so part of a change can come from that. It changes the crystal's net moment by +1.45 μB.", "A learned potential (PET-OMat) gave DFT its first guess, and found no other low minimum by pushing the atoms around this pair, leaving aside any in which it goes back. Eu–Pd (3.17 Å) doesn't count, since on relaxing one of the two atoms goes back to its own site. But the exchange of Eu–Pd (3.17 Å) then leaves another defect, with an atom of Pd 2.2 Å from the nearest Pd site. That takes only about 2.5 eV, on the relaxation's k-points and with no further check, so the crystal may disorder more easily than its swap suggests.", "The remaining notes are on the crystal's structure and ground state.", "Learned potentials relaxed some other structures of this formula and put them higher, and DFT didn't calculate them, so one may still be lower.", "The magnetic order is undecided, since the lowest states are too close to rank with confidence."]}, "run_times": {"this_property": ["The learned potential PET-OMat, relaxations of a supercell with an antisite pair, 2 runs (48 atoms, 1 defect position): 26 to 29 s each on 16 vCPUs.", "r²SCAN relaxation in a fixed cell, 3 runs (48 atoms, 16 k-points, spin-polarised): from 2.1 min (5 steps) to 3.8 min (15 steps) on 16 vCPUs (AMD EPYC), summing to 8.9 min.", "r²SCAN single point, 7 runs (48 atoms, spin-polarised): from 61 s (16 k-points) to 9.3 min (144 k-points) on 16 vCPUs (AMD EPYC), summing to 17 min.", "r²SCAN single point, 2 runs (6 atoms, spin-polarised): 11 s (128 k-points) and 42 s (1,152 k-points) on 4 vCPUs (AMD EPYC).", "Together these used 7.1 vCPU-hours.", "Its runs, timed or not, include those on the perfect crystal."]}}